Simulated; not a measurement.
{"formula": "CaPdTeO6", "space_group": "P-31c", "property": "surface energy and band edges", "of": {"face": "(0 0 0 1)", "termination": "half a plane of Ca, with 3 O at 1.44 Å beneath it as cut"}, "method": {"name": "r²SCAN on a slab, with HSE06 for the band edges that are marked so", "program": "dft", "known_error": "In our tests on ten faces, ionisation energies were on average 0.4 eV off in HSE06 and 0.8 in r²SCAN, and up to 1.1 and 1.7 too low (MgO), and seven faces' affinities 0.3 and 0.4 eV off on average, and up to 0.9 and 1.2; the surface energy is untested."}, "notes": ["The band edges are the crystal's own, and leave out the face's states in the gap.", "The cut leaves half of one plane on each side, and a face that ends in a whole plane can have very different values.", "The cut breaks 13.0 Ca–O (2.37 Å) bonds per nm², for the two new faces together.", "The slab is bare and stoichiometric. A learned potential (PET-OMat) chose its cut and starting positions, from which r²SCAN relaxed it, with its middle held. A reconstruction may have been missed.", "The values leave out spin–orbit coupling.", "The remaining notes are on the crystal's structure and ground state.", "In our tests on compounds of Rh, Ir, Pd, Pt or Au with oxygen or a halogen, the gap in r²SCAN was typically 30 to 50% narrower than HSE06's, which may itself be too wide."], "structure": {"cell": {"a": 5.162, "c": 10.092}, "sites": [["Ca", "2b", 0, 0, 0], ["Pd", "2c", "1/3", "2/3", 0.25], ["Te", "2d", "2/3", "1/3", 0.25], ["O", "12i", 0.0092, 0.3695, 0.6432]], "relaxed_in": "r²SCAN", "starting_structure": "a calculated one from the Alexandria database", "slab": {"atoms": 108, "thickness_A": 30.3, "surface_cell": {"a": 5.16, "b": 8.94, "gamma": 90.0}}}, "values": {"surface_energy_J_per_m2": 0.97, "ionisation_energy_eV": 5.01, "electron_affinity_eV": 2.77, "ionisation_energy_hse06_eV": 5.98, "electron_affinity_hse06_eV": 2.37, "gap_at_face_eV": 2.07, "filled_surface_states_above_valence_top_eV": 0.17, "tensile_surface_stress_averaged_over_directions_N_per_m": -1.3, "outer_atoms_move_out_from_slab_middle_A": {"Ca": -0.52}}, "ground_state": {"method": "r²SCAN", "program": "dft", "energy_above_hull_meV_per_atom": 0, "magnetic_order": "none"}, "run_times": {"this_property": ["The learned potential PET-OMat, first guess at the structure, which DFT may not use (18 atoms): 10 s on 4 vCPUs (Intel Xeon).", "The learned potential PET-OMat, screening and relaxations of candidate slabs, 3 runs (at most 128 atoms): from 1.8 min (1 face) to 13 min (13 faces) on 16 vCPUs (AMD EPYC), summing to 17 min.", "r²SCAN relaxation in a fixed cell, 7 runs (cell with vacuum): from 29 s (54 atoms, 8 k-points, 5 steps) to 99 s (90 atoms, 28 k-points, 5 steps) on 16 vCPUs, summing to 7.3 min.", "r²SCAN single point, 2 runs (72 atoms, cell with vacuum): 4 s (12 k-points) and 4 s (18 k-points) on one H100 GPU.", "r²SCAN single point, 2 runs: 26 s (36 atoms, 36 k-points) and 31 s (18 atoms, 198 k-points) on 4 vCPUs.", "r²SCAN single point, 8 runs: from 14 s (54 atoms, 8 k-points, cell with vacuum) to 2.7 min (90 atoms, 66 k-points, cell with vacuum) on 16 vCPUs (AMD EPYC), summing to 8.5 min.", "r²SCAN single point with band energies, 3 runs (cell with vacuum): from 1.8 min (108 atoms, 12 k-points, bands at 29 k-points) to 3.4 min (90 atoms, 66 k-points, bands at 22 k-points) on 16 vCPUs (AMD EPYC), summing to 7.7 min.", "r²SCAN single point with band energies, 2 runs (18 atoms, bands at 1 k-point): 6 s (32 k-points) and 7 s (48 k-points) on 4 vCPUs (AMD EPYC).", "HSE06 single point with band energies (18 atoms, 48 k-points, bands at 3 k-points): 27 s on 16 vCPUs (AMD EPYC).", "HSE06 single point, 3 runs (cell with vacuum): from 2.3 min (54 atoms, 8 k-points) to 5.4 min (72 atoms, 8 k-points) on 16 vCPUs (AMD EPYC), summing to 10 min.", "Together these used 14 vCPU-hours and 8 s of an H100.", "These runs were for 3 cuts of its faces together."]}}